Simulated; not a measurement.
{"formula": "Sc6C2Bi3", "space_group": "I4/mmm", "property": "relaxed structure and formation energy", "method": {"name": "r²SCAN", "program": "our DFT code", "known_error": "On compounds other than oxides and halides in our tests, it missed measured formation enthalpies by 0.06 eV per atom and volumes by 1.6% on average. Its competing phases and elements may have used any of our builds. Put on one zero, their energies agreed within 0.13 meV per atom in nine of ten, but about one magnetic run in fifty ended in another state."}, "notes": ["A learned potential took the relaxation's first steps, and DFT finished it. No distortion of lower symmetry was looked for, except any that an order of spins or orbitals brings, so the crystal may be unstable against one.", "The hull is built from a list of measured and predicted phases of these elements, in the same method. Most of those were relaxed by a learned potential and then loosely by DFT, which in a few left the potential's cell as it was.", "In our tests the cohesive energies of 22 transition metals missed by 0.4 eV per atom on average, and a compound carries its elements' errors in proportion.", "Without spin–orbit coupling, which lowers free atoms of Tl, Pb, Bi and Po, the cohesive energy is too high.", "The states at the Fermi level are averaged over about 0.1 eV.", "A label such as Sc1 counts that element's sites, in the structure's order.", "The formation energy is relative to hcp Sc (ferromagnetic in r²SCAN, unlike the real metal; the moments lower that metal by about 40 meV per Sc atom), graphite and rhombohedral Bi.", "Our list of phases has no other structure of this formula, so none was compared."], "structure": {"cell": {"a": 4.464, "c": 24.074}, "sites": [["Sc", "4e", 0, 0, 0.3127], ["Sc", "8g", 0, 0.5, 0.0862], ["C", "4e", 0, 0, 0.3999], ["Bi", "2a", 0, 0, 0], ["Bi", "4e", 0, 0, 0.1836]], "relaxed_in": "r²SCAN", "before_relaxation": {"source": "a calculated one from the Alexandria database", "space_group": "I4/mmm", "cell": {"a": 4.478, "c": 24.246}, "sites": [["Sc", "4e", 0, 0, 0.3128], ["Sc", "8g", 0, 0.5, 0.0865], ["C", "4e", 0, 0, 0.3998], ["Bi", "2a", 0, 0, 0], ["Bi", "4e", 0, 0, 0.184]]}}, "values": {"formation_energy_eV_per_atom": -0.765, "energy_above_hull_meV_per_atom": 45, "cohesive_energy_eV_per_atom": 4.97, "band_gap_eV": 0.0, "states_at_fermi_level_per_eV_per_atom": 0.37, "unenhanced_sommerfeld_coefficient_mJ_per_K2_per_mol_of_atoms": 0.86, "density_g_per_cm3": 6.37, "volume_Å3_per_atom": 21.8, "magnetic_order": "none", "formation_energy_with_spin_orbit_eV_per_atom": -0.747, "band_gap_with_spin_orbit_eV": 0.0, "states_at_fermi_level_with_spin_orbit_per_eV_per_atom": 0.35, "dimensions_of_bonding": 3, "is_polar": false, "nearest_neighbours_Å": {"Sc–C": 2.1, "Sc–Bi": 3.05}, "neighbours": {"Sc1": "1 C at 2.10 Å, 5 Bi (1 at 3.11 and 4 at 3.16 Å) and 4 Sc at 3.30 Å", "Sc2": "2 C at 2.26 Å (163° apart), 4 Bi (2 at 3.05 and 2 at 3.24 Å) and 6 Sc (4 at 3.16 and 2 at 3.30 Å)", "C": "5 Sc (1 at 2.10 and 4 at 2.26 Å) [CSc₅ square pyramid]", "Bi1": "8 Sc at 3.05 Å [distorted cube]", "Bi2": "9 Sc (1 at 3.11, 4 at 3.16 and 4 at 3.24 Å)"}, "lowest_mixture_of_other_formulas": [{"formula": "Sc4CBi2", "space_group": "I4/mmm", "share_of_atoms": 0.636, "formation_energy_eV_per_atom": -0.828, "structure_is_from": "OQMD"}, {"formula": "Sc2CBi", "space_group": "P6_3/mmc", "share_of_atoms": 0.364, "formation_energy_eV_per_atom": -0.779, "structure_is_from": "OQMD"}], "energy_above_that_mixture_meV_per_atom": 45}, "notes_on_the_results": {"notes": ["The values with spin–orbit coupling rest on a further run, with no atom moved. All the others leave it out. In our tests on six compounds, our DFT code and VASP differed by 0.01 eV per atom on average in the coupling's effect on the formation energy. The coupling's change in the states at the Fermi level is only rough, above all near a band's edge, since its tetrahedra aren't corrected for the bands' curvature.", "No lower state came from starting with parallel or opposed spins."]}, "run_times": {"relaxation_and_ground_state": ["The learned potential PET-MAD, first guess at the structure, which DFT may not use (11 atoms): 10 s on 4 vCPUs (Intel Xeon).", "Our DFT code, r²SCAN single point, 9 runs (11 atoms): from 9 s (128 k-points, light settings) to 21 s (128 k-points, spin-polarised, light settings) on 4 vCPUs (AMD EPYC), summing to 2.3 min.", "Our DFT code, r²SCAN single point, 2 runs (22 atoms, 64 k-points, spin-polarised, light settings): 14 to 18 s each on 16 vCPUs (AMD EPYC).", "Our DFT code, r²SCAN relaxation (11 atoms, 144 k-points, 4 steps): 8 s on 16 vCPUs (AMD EPYC).", "Our DFT code, r²SCAN single point with band energies (11 atoms, 243 k-points, bands at 127 k-points): 9 s on 16 vCPUs (AMD EPYC).", "Our DFT code, r²SCAN single point with density of states (11 atoms, 147 k-points, 1,176-point k-mesh for the density of states): 10 s on 16 vCPUs (AMD EPYC).", "Our DFT code, r²SCAN+SOC single point with density of states (11 atoms, 147 k-points, 1,176-point k-mesh for the density of states): 23 s on 16 vCPUs (AMD EPYC).", "Together these used 32 vCPU-minutes."]}}